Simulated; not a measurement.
{"fragment": "SiHN(CH3)2", "formula": "SiC2H7N", "face": "Mo(321)", "about": "Part of a network of reactions for the thermal atomic layer deposition of Mo on itself. The slab was cut from the crystal at rev-vdW-DF2's lattice (a = 3.149 Å), and is 8.2 Å thick, with its lowest 45% of atoms held. It has narrow (110) terraces, between close-packed steps. In rev-vdW-DF2's tests of this slab with Cl, CO and an adatom, a finer k-mesh than the energies' moved an energy of adsorption by up to 0.02 eV (0.9%), a wider cell (where the site was the same) by 0.010 eV (0.5%), and more held layers by 0.007 eV (0.4%), where the percentages are of those energies' mean size.", "method": "Plane-wave PAW DFT. rev-vdW-DF2 made the structures and vibrations, from starts that learned potentials proposed, and r²SCAN+rVV10, optB88-vdW and RPBE are single points on those structures. optB88-vdW is close kin to rev-vdW-DF2, so their agreement shows little, and RPBE has no dispersion, so it binds large fragments too weakly. A star marks what is adsorbed. Each fragment is alone in its cell on a clean face, where a film that grows is crowded and rough. Energies are electronic, with no zero-point energy unless they say so. The slab is Mo66, with its lowest 30 atoms held, in a cell of 1.11 nm² by 25 Å, with a dipole correction. Its k-mesh is 2×2 shifted for structures and 3×3 for energies, which are extrapolated from a Gaussian smearing of 0.2 eV. Each energy had a search for lower electronic states. rev-vdW-DF2's also tested for a magnet, and the other methods have spin only where it found one. Free molecules and solids were relaxed in rev-vdW-DF2 too, in cells and meshes of their own, and each method has one cutoff for them and the slab. Atoms count as bonded within 1.22 times the sum of their covalent radii plus 0.1 Å, and hollows of different stacking aren't told apart. Wavenumbers are with the slab held still, so by the reduced mass the stretch of a bond to one of its atoms is too low, by up to about half where that atom is much the lighter.", "search": "The learned potential PET-MAD relaxed 112 starts, which were made by docking it at random sites. It then tried 64 changes to the lowest. Another learned potential relaxed 144 more starts. DFT relaxed 5 of the proposed structures.", "known_errors": ["Against 9 binding energies of H, O and small molecules on Ru, Rh and Ir, derived from measurements, the mean absolute error was 0.33 eV (29% of the mean size) in rev-vdW-DF2, 0.49 (43%) in r²SCAN+rVV10, 0.33 (29%) in optB88-vdW and 0.29 (25%) in RPBE. In rev-vdW-DF2, all of them were too strong. RPBE's error is mostly that of NH₃ and two alkanes, which it binds too weakly or not at all. In rev-vdW-DF2, 7 differences between them of over 0.2 eV (0.61 on average) were 25% off, and 100% had the right sign. So rev-vdW-DF2 missed our pass mark (0.2 eV and 25%, with differences under 50% off and 85% right in sign). Trends between faces are barely tested. No measured case had a halogen, a precursor or a large ligand, or was on Mo or a compound.", "A random 75 early fragments were searched again, about three times as hard and from another seed. In rev-vdW-DF2 that found a state over 0.1 eV lower (3% of a mean formation energy) in 6 of them, by at most 0.8 eV. The larger ones among them had had about 50 to 65 starts on PET-MAD, where later ones have 112."], "first_starts_that_became_something_else_on_PET-MAD": {"SiN(CH3)2* + H*": 45}, "formation_energy_eV": {"reaction": "2 CH4(g) + NH3(g) + SiH4(g) → SiHN(CH3)2* + 4 H2(g)", "rev-vdW-DF2": -1.12, "r²SCAN+rVV10": -1.18, "optB88-vdW": -0.97, "RPBE": 0.39, "range": "1.57 eV, 172% of their mean size (0.21 eV without RPBE)", "signs": "differ, but only by RPBE's"}, "in_rev-vdW-DF2": {"bonded": "N to 1 Mo; Si to 5 Mo; H to 1 Mo", "bonds_to_the_slab_Å": {"N5–Mo(s)": [2.38], "Si10–Mo(s)": [2.45, 2.47, 2.65, 2.75, 3.07], "H11–Mo(s)": [1.88]}, "own_bonds_Å": {"C1–N5": 1.47, "N5–C6": 1.48, "N5–Si10": 1.82, "Si10–H11": 1.7}, "bader_charge_e": -0.52, "bader_charges_e": {"C1": 0.31, "N5": -1.38, "C6": 0.29, "Si10": 0.74}, "work_function_eV": {"clean": 4.45, "with_it": 3.77}, "d_band_centre_of_the_bonded_atoms_when_clean_eV": -0.21, "largest_move_of_a_slab_atom_Å": 0.14, "wavenumbers_cm-1": "71 108 128 169 202 231 239 262 326 336 383 407 595 902 1013 1025 1074 1109 1126 1209 1380 1399 1405 1411 1430 1434 1447 2867 2895 2928 2960 2983 2996", "poses_and_their_eV_above_it_on_the_structures_mesh": [["N to 1 Mo; Si to 5 Mo; H to 1 Mo", 0.0], ["N to 1 Mo; Si to 6 Mo; H to 1 Mo", 0.05], ["N to 1 Mo; Si to 5 Mo; H to 1 Mo", 0.09], ["N to 1 Mo; Si to 5 Mo; H to 1 Mo", 0.13], ["N to 1 Mo; Si to 6 Mo; H to 1 Mo", 0.15]], "structure_Å": "C1 0.00 0.00 2.96; H2 -0.81 0.53 2.42; H3 -0.42 -0.90 3.43; H4 0.38 0.68 3.74; N5 1.07 -0.37 2.02; C6 2.21 -0.96 2.76; H7 3.03 -1.19 2.06; H8 2.58 -0.26 3.53; H9 1.89 -1.89 3.25; Si10 1.46 0.75 0.64; H11 3.02 1.23 1.15; Mo(s) 0.44 -1.63 0.10; Mo(s) 2.38 -0.82 -1.42; Mo(s) 0.35 1.08 -1.52; Mo(s) 1.31 3.51 -0.69; Mo(s) 3.38 1.61 -0.66"}, "run_times": ["a search for a fragment's poses with the learned potential PET-MAD (77 atoms): 365 s on 16 vCPUs (AMD EPYC).", "relaxations with a learned potential, and not DFT (77 atoms): 29 s on one shared H100.", "rev-vdW-DF2 relaxation of a slab, 6 runs (66 to 77 atoms): 29 to 386 s each on 16 vCPUs (AMD EPYC, Intel Xeon).", "rev-vdW-DF2 single point on a slab, with a search for lower electronic states, 4 runs (66 to 77 atoms): 16 to 510 s each on 16 vCPUs (AMD EPYC, Intel Xeon).", "r²SCAN+rVV10 single point on a slab, with a search for lower electronic states, 2 runs (66 to 77 atoms): 117 to 187 s each on 16 vCPUs (AMD EPYC).", "optB88-vdW single point on a slab, with a search for lower electronic states, 2 runs (66 to 77 atoms): 36 to 52 s each on 16 vCPUs (AMD EPYC).", "RPBE single point on a slab, with a search for lower electronic states, 2 runs (66 to 77 atoms): 34 to 44 s each on 16 vCPUs (AMD EPYC).", "rev-vdW-DF2 force constants of an adsorbate by finite differences in the DFT code, 2 runs (77 atoms): 931 to 1,439 s each on 16 vCPUs (Intel Xeon)."]}